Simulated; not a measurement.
{"formula": "In2Ti6Si2O(PO4)12", "space_group": "R-3", "property": "electric field gradients and quadrupole couplings", "method": {"name": "r²SCAN", "program": "dft", "known_error": "In our tests on 74 crystals, 83 quadrupole couplings of various elements lay typically 10% from the measured ones, and within 25% four times in five, though small ones can be far off."}, "notes": ["The gradients are for atoms at rest. Vzz is the tensor's principal value of largest size. A coupling is the size of eQVzz/h, for the isotope's tabulated quadrupole moment Q (Stone, IAEA, INDC(NDS)-0833, 2021). A site's number counts its element's sites in the structure's order.", "Spin–orbit coupling is left out, which can move the gradients at and beside In. In our tests it moved some heavy elements' by next to nothing, and Bi's in Bi₂Se₃ by over half.", "The remaining notes are on the crystal's structure and ground state.", "In a wide-gap oxide of Ti, V, Nb, Ta, Mo or W, the gap in r²SCAN is typically 0 to 15% below the measured edge of absorption, by our tests."], "structure": {"cell": {"a": 8.499, "c": 44.765}, "sites": [["In", "6c", 0, 0, 0.3271], ["Ti", "6c", 0, 0, 0.1563], ["Ti", "6c", 0, 0, 0.2563], ["Ti", "6c", 0, 0, 0.4305], ["Si", "6c", 0, 0, 0.0357], ["P", "18f", 0.0013, 0.2859, 0.7928], ["P", "18f", 0.0008, 0.295, 0.6226], ["O", "3a", 0, 0, 0], ["O", "18f", 0.0005, 0.187, 0.4531], ["O", "18f", 0.0038, 0.1881, 0.5962], ["O", "18f", 0.0167, 0.184, 0.951], ["O", "18f", 0.0316, 0.2016, 0.7637], ["O", "18f", 0.0387, 0.1909, 0.2903], ["O", "18f", 0.0399, 0.2371, 0.6524], ["O", "18f", 0.0578, 0.8479, 0.8675], ["O", "18f", 0.061, 0.8531, 0.1823]], "relaxed_in": "r²SCAN", "starting_structure": "a calculated one from the Materials Project"}, "values": {"sites": {"In": {"Vzz_1e21_V_per_m2": 1.57, "asymmetry": 0.0, "Vzz_axis": "along c", "isotope": "115In", "quadrupole_coupling_size_MHz": 29.4, "highest_NQR_line_MHz": 4.89}, "Ti1": {"Vzz_1e21_V_per_m2": 0.46, "asymmetry": 0.0, "isotope": "49Ti", "quadrupole_coupling_size_MHz": 2.76, "highest_NQR_line_MHz": 0.591}, "Ti2": {"Vzz_1e21_V_per_m2": 0.73, "asymmetry": 0.0, "isotope": "49Ti", "quadrupole_coupling_size_MHz": 4.38, "highest_NQR_line_MHz": 0.938}, "Ti3": {"Vzz_1e21_V_per_m2": 1.22, "asymmetry": 0.0, "isotope": "49Ti", "quadrupole_coupling_size_MHz": 7.26, "highest_NQR_line_MHz": 1.56}, "Si": {"Vzz_1e21_V_per_m2": 0.028, "asymmetry": 0.0}, "P1": {"Vzz_1e21_V_per_m2": 2.65, "asymmetry": 0.32}, "P2": {"Vzz_1e21_V_per_m2": 3.51, "asymmetry": 0.47}, "O1": {"Vzz_1e21_V_per_m2": 10.4, "asymmetry": 0.0, "isotope": "17O", "quadrupole_coupling_size_MHz": 6.44, "highest_NQR_line_MHz": 1.93}, "O2": {"Vzz_1e21_V_per_m2": 9.59, "asymmetry": 0.12, "isotope": "17O", "quadrupole_coupling_size_MHz": 5.93, "highest_NQR_line_MHz": 1.78}, "O3": {"Vzz_1e21_V_per_m2": 9.93, "asymmetry": 0.06, "isotope": "17O", "quadrupole_coupling_size_MHz": 6.15, "highest_NQR_line_MHz": 1.84}, "O4": {"Vzz_1e21_V_per_m2": 12.3, "asymmetry": 0.16, "isotope": "17O", "quadrupole_coupling_size_MHz": 7.59, "highest_NQR_line_MHz": 2.27}, "O5": {"Vzz_1e21_V_per_m2": 9.15, "asymmetry": 0.02, "isotope": "17O", "quadrupole_coupling_size_MHz": 5.66, "highest_NQR_line_MHz": 1.7}, "O6": {"Vzz_1e21_V_per_m2": 9.46, "asymmetry": 0.69, "isotope": "17O", "quadrupole_coupling_size_MHz": 5.85, "highest_NQR_line_MHz": 1.63}, "O7": {"Vzz_1e21_V_per_m2": 10.3, "asymmetry": 0.29, "isotope": "17O", "quadrupole_coupling_size_MHz": 6.37, "highest_NQR_line_MHz": 1.88}, "O8": {"Vzz_1e21_V_per_m2": 9.49, "asymmetry": 0.08, "isotope": "17O", "quadrupole_coupling_size_MHz": 5.88, "highest_NQR_line_MHz": 1.76}, "O9": {"Vzz_1e21_V_per_m2": 9.6, "asymmetry": 0.06, "isotope": "17O", "quadrupole_coupling_size_MHz": 5.94, "highest_NQR_line_MHz": 1.78}}}, "ground_state": {"method": "r²SCAN", "program": "dft", "energy_above_hull_meV_per_atom": 0, "magnetic_order": "none"}, "notes_on_the_results": {"notes": ["By Löwdin's projections, In's p orbital along the axis of Vzz holds 0.37 electrons, and the two across it 0.36 each on average. These counts move charge from anions to cations, so they compare only between sites with like neighbours, and to about 0.03 electron. In our tests an imbalance of under 0.2 electron followed the gradient poorly."]}, "run_times": {"this_property": ["r²SCAN single point with electric field gradients (71 atoms, 49 k-points): 12 s on 16 vCPUs (AMD EPYC).", "r²SCAN single point (71 atoms, 49 k-points): 53 s on 16 vCPUs (Intel Xeon).", "Together these used 17 vCPU-minutes."]}}